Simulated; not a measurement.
{"title": "Diffusion of Mn through CsCl-type RuSi, as an interstitial", "series": ["Guests in CsCl-type RuSi, between the sites", "Mn in silicides, between the sites"], "method": "Plane-wave PAW DFT in our DFT code, in a neutral periodic cell of the ideal crystal, of fixed size, at 0 K, with no zero-point energy or spin–orbit coupling. The learned potential PET-OMat-S 1.0 proposed starting structures, and gives none of the values. r²SCAN relaxed them with quicker settings: a 2×2×2 k-mesh, a smearing of 0.2 eV, coarser grids, larger cores for a host's late metals, and plane waves that fade out around 390 eV. r²SCAN's energies are single points at those structures, on a 6×6×6 mesh (interpolated from a coarser one) with that cutoff at 510 eV and a search for lower electronic and magnetic states, and are extrapolated from a smearing of 0.1 eV to none. PBEsol, RPBE and optB86b-vdW gave single points on the coarse mesh, with spin only where r²SCAN has moments and with those structures stretched to each one's own lattice, and take r²SCAN's correction for the mesh.", "search": "The potential found 11 forms and tried 61 paths between them. r²SCAN then made 15 relaxations, screened the saddles that could matter by single points, and made 1 climbing-image elastic band, from bent starts. No saddle's vibrations were calculated. The search lets the guest push out a host atom that stays near, but adds no other defect to the ideal crystal. This is diffusion through the perfect lattice, while in a real film grain boundaries are often much faster.", "definitions": "The migration barrier is the highest saddle of the lowest path found on which the guest can travel without end, over the defect's lowest form. The highest saddle over the guest's own element is the solution energy plus the barrier. The guest comes from face-centred cubic Mn (not the measured α phase), begun antiferromagnetic, whose atoms' moments, in μB, are 3.7 in r²SCAN, 0.8 in PBEsol, 2.1 in RPBE and 1.3 in optB86b-vdW. A relaxation volume is by how much the defect would swell a free crystal, and directions are on the conventional cell's three axes.", "known_errors": "Interstitials' barriers in compounds haven't been checked against measurements. In tests, a final mesh 1.6 times as dense moved 9 barriers by 0.01 eV on average (0.4% of their size, and 0.03 eV at most), and 21 vacancies' formation energies by 0.03 eV on average (1.4% of their size, and 0.13 eV at most). Cells of twice the size moved 14 barriers by 0.09 eV on average (3.0% of their size, and 0.39 eV at most), and 12 vacancies' formation energies by 0.07 eV on average (2.3% of their size, and 0.29 eV at most). VASP in our DFT code's place moved 7 barriers by 0.01 eV on average (0.3% of their size, and 0.02 eV at most), and 4 vacancies' formation energies by 0.01 eV on average (0.3% of their size, and 0.02 eV at most). The search can miss a lower path or form. Of 53 routes that a test searched again, twice as hard and with other potentials, 4 ended with a saddle or a resting form over 0.1 eV lower, and 2 with one that much higher, by up to 23% of the barrier. ", "host": {"name": "CsCl-type RuSi", "structure": "CsCl type", "space_group": "Pm-3m (221)", "r²SCAN lattice constants, Å": [2.914, 2.914, 2.914], "r²SCAN bulk modulus, GPa": 279, "supercell": "108 sites, at least 12.36 Å from their images", "formation energy, eV per atom": {"r²SCAN": -0.65, "PBEsol": -0.71, "RPBE": -0.6, "optB86b-vdW": -0.59}, "r²SCAN mean Bader charges, e": {"Ru": -0.78, "Si": 0.78}, "r²SCAN chemical potentials, in eV from the pure elements'": {"Si-rich": {"Ru": -1.3, "Si": 0.0}}}, "values": {"migration barrier, eV": {"r²SCAN": 0.44, "PBEsol": 0.16, "RPBE": 0.22, "optB86b-vdW": 0.17}, "solution energy, eV": {"r²SCAN": 6.36, "PBEsol": 6.09, "RPBE": 5.65, "optB86b-vdW": 5.71}, "highest saddle over the guest's own element, eV": {"r²SCAN": 6.8, "PBEsol": 6.25, "RPBE": 5.88, "optB86b-vdW": 5.88}, "directions": "That barrier is for travel in all three dimensions.", "with the guest never resting on a host atom's site": {"lowest such form over the lowest of all, eV": {"r²SCAN": 0.03, "PBEsol": 0.0, "RPBE": 0.0, "optB86b-vdW": 0.0}, "migration barrier from that form, eV": {"r²SCAN": 0.41, "PBEsol": 0.16, "RPBE": 0.22, "optB86b-vdW": 0.17}}, "agreement": "r²SCAN, PBEsol, RPBE and optB86b-vdW put the migration barrier from 0.16 to 0.44 eV, a spread of 64% of r²SCAN's value."}, "rates": {"about": "Each is log₁₀ of a rate in s⁻¹, as ν exp(−E/kT) with that functional's energy. ν is 6.9 THz, the frequency in a sine-shaped well of the limiting hop's r²SCAN height, length and mass. That leaves out the entropy and the number of equivalent hops, which can add two or more decades, and an error of 0.1 eV is 0.75 decades at 400 °C. Where the barrier is under a few kT, this law doesn't hold.", "one interstitial's passages over the highest saddle": {"100 °C": {"r²SCAN": 6.9, "PBEsol": 10.7, "RPBE": 9.9, "optB86b-vdW": 10.6}, "400 °C": {"r²SCAN": 9.5, "PBEsol": 11.6, "RPBE": 11.2, "optB86b-vdW": 11.6}, "800 °C": {"r²SCAN": 10.8, "PBEsol": 12.1, "RPBE": 11.8, "optB86b-vdW": 12.1}}}, "the lowest form, in r²SCAN": {"form": "The guest is on a site of Si, 0.15 Å from its centre. An atom of Si (2.6 Å from the guest) lies off the sites, 2.13 Å from an atom of Si.", "guest's nearest atoms' distances, Å": {"Ru": [2.62, 2.62, 2.63, 2.63, 2.67, 2.67, 2.67, 2.67], "Si": [2.65, 2.69, 2.95, 2.96, 2.97, 2.97, 2.98]}, "guest's moment, μB": 3.78, "relaxation volume, Å³": 26.0, "atoms around the guest (x y z from it, Å)": "Ru 1.56 -1.61 1.37; Ru -1.56 -1.61 1.37; Ru 1.52 1.41 -1.63; Ru -1.52 1.41 -1.63; Si 0.00 1.35 2.28; Ru -1.91 1.40 1.22; Ru 1.91 1.40 1.22; Ru 1.48 -1.56 -1.58; Ru -1.48 -1.56 -1.58; Si 0.00 2.69 -0.02; Si 0.00 -0.06 -2.95; Si 0.00 -2.96 -0.11; Si 2.96 -0.15 -0.17; Si -2.96 -0.15 -0.17; Si 0.00 -0.69 2.90"}, "the highest saddle, in r²SCAN": {"on a hop in which": "the guest moves 0.84 Å", "guest's nearest atoms' distances, Å": {"Si": [2.03, 2.19, 2.41], "Ru": [2.08, 2.17]}, "guest's Bader charge, e": -0.41, "guest's Bader volume, Å³": 10.6, "guest's moment, μB": 0.81, "relaxation volume, Å³": 21.8}, "path": {"about": "Energies here are r²SCAN's with the quicker settings, over form A, which is the lowest with the final ones. These hops can be repeated without end, and each round advances the guest by 1.68 Å along [1 1 -1] on average.", "forms": {"A": {"energy, eV": 0.0, "form": "The guest is on a site of Si, 0.15 Å from its centre. An atom of Si (2.6 Å from the guest) lies off the sites, 2.13 Å from an atom of Si."}, "B": {"energy, eV": 0.03, "form": "The guest lies off the sites, 1.19 Å from the nearest. Empty or shared site: Ru (1.2 Å from the guest). An atom of Ru lies off the sites, 2.09 Å from the guest."}, "C": {"energy, eV": 0.26, "form": "The guest lies off the sites, 1.39 Å from the nearest."}}, "hops": [{"from": "B", "to": "C", "in which": "the guest moves 0.84 Å", "top, eV": 0.35}, {"from": "C", "to": "B", "in which": "the guest moves 0.84 Å", "top, eV": 0.35}]}, "run_times": ["r²SCAN relaxation of the perfect supercell, in our DFT code (108 atoms): 90 s on 16 vCPUs (Intel Xeon).", "r²SCAN single points at the full cutoff, on the fine mesh with a search for lower electronic states, and on the coarse mesh, in our DFT code, 4 runs (108 to 109 atoms): 32 to 50 s each on one H100.", "single points in PBEsol, RPBE, optB86b-vdW, in our DFT code, 2 runs (108 to 109 atoms): 10 to 60 s each on one H100.", "relaxations of a reference crystal or molecule in each functional, in our DFT code, 8 runs (2 to 8 atoms): 6 to 33 s each on 8 vCPUs (AMD EPYC).", "a search for forms and paths with the learned potential PET-OMat-S 1.0, which only proposes structures (109 atoms): 1,386 s on 8 vCPUs (Intel Xeon).", "a stretch of the search for the lowest path, which is many r²SCAN relaxations and elastic bands, in our DFT code (109 atoms): 118 s on one H100."]}